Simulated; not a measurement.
{"step": "AlH(CH3)2Cl* + ScCl2* → Al(CH3)2Cl* + ScHCl2*", "face": "Al₃Sc(111)", "about": "Part of a network of reactions for the thermal atomic layer deposition of Al3Sc on itself. The slab was cut from the crystal at rev-vdW-DF2's lattice (a = 4.094 Å), and is 7.3 Å thick, with its lowest 50% of atoms held and Al and Sc outermost. In rev-vdW-DF2 it had the lowest surface energy of 9 endings of 5 low-index faces that aren't polar, each in its smallest cell, at chemical potentials midway between those of the film's equilibria with its two neighbouring solids. In rev-vdW-DF2's tests of this slab with Cl, CO and an adatom, a finer k-mesh than the energies' moved an energy of adsorption by up to 0.03 eV (2.3%), a wider cell (where the site was the same) by 0.04 eV (2.8%), and more held layers by 0.11 eV (7.6%), where the percentages are of those energies' mean size.", "method": "Plane-wave PAW DFT in our DFT code. rev-vdW-DF2 made the structures and vibrations, from starts that learned potentials proposed, and r²SCAN+rVV10, optB88-vdW and RPBE are single points on those structures. optB88-vdW is close kin to rev-vdW-DF2, so their agreement shows little, and RPBE has no dispersion, so it binds large fragments too weakly. A star marks what is adsorbed. Each fragment is alone in its cell on a clean face, where a film that grows is crowded and rough. Energies are electronic, with no zero-point energy unless they say so. The slab is Al48Sc16, with its lowest 32 atoms held, in a cell of 1.16 nm² by 25 Å, with a dipole correction. Its k-mesh is 2×2 shifted for structures and 3×3 shifted for energies, which are extrapolated from a Gaussian smearing of 0.2 eV. Each energy had a search for lower electronic states. rev-vdW-DF2's also tested for a magnet, and the other methods have spin only where it found one. Wavenumbers are with the slab held still, so by the reduced mass the stretch of a bond to one of its atoms is too low, by up to about half where that atom is much the lighter. Reactants and products are each at their lowest found, and apart, from runs that aren't among those timed here. For a metal complex that any cycle doses, a whole silane, H2, O2, O3 and N2O, that is only among the forms in which it lands from the gas. Atoms count as bonded within 1.22 times the sum of their covalent radii plus 0.1 Å, and hollows of different stacking aren't told apart.", "search": "The learned potential PET-MAD began 18 scans and 40 guesses with the bonds half made, and refined the lowest. Another learned potential climbed from 32 copies of the lowest tops. DFT tried 3 of the lowest paths, and a lower one may exist. Moves between sites and conformers are taken to be faster than the step. One calculator jumped between all these structures, which is the likely cause of any warning on its trajectory's energy.", "known_errors": ["Against 15 barriers of small molecules on Ru, Rh, Ir and NiAl, derived from measurements (three are those of functionals that match molecular beams, one of them RPBE), the mean absolute error was 0.41 eV (46% of the mean size) in rev-vdW-DF2, 0.50 (55%) in r²SCAN+rVV10, 0.35 (39%) in optB88-vdW and 0.16 (18%) in RPBE. On average rev-vdW-DF2 put the 7 from the gas 0.56 eV (77%) too low, the 5 splittings on the surface 0.29 eV (31%) too low and the 3 recombinations 0.28 eV (22%) too high. In rev-vdW-DF2, 29 differences between them of over 0.2 eV (0.87 on average) were 58% off, and 86% had the right sign. So rev-vdW-DF2 missed our pass mark (0.2 eV and 25%, with differences under 50% off and 85% right in sign). RPBE met it. Trends between faces are barely tested. No measured case had a halogen, a precursor or a large ligand, or was on Mo or a silicide.", "In all 26 whole reactions that were checked against tabulated enthalpies (of metal halides, carbonyls and RuO₄), all four methods put the way from the gaseous precursor to the film too far uphill, by a mean 1.6 to 1.9 eV a molecule (47% to 57% of the mean size). Their spread doesn't show this error, and how it's shared among the steps is unknown.", "A random 162 steps were searched again on PET-MAD alone, about three times as hard and from another seed. In rev-vdW-DF2 its top was over 0.1 eV lower (about 14% of a typical barrier) in 24, and that much higher in 11. Only 10 of the lower ones were converged saddles that lead to the products, and those were at most 0.5 eV lower.", "As a test of the program alone, VASP made r²SCAN+rVV10 single points on the same structures for 1099 steps of smaller fragments without spin. Its barriers differed from our DFT code's by a mean 0.004 eV (0.6% of their mean size), and by at most 0.03."], "outcome": "The top is a saddle that was converged on DFT's forces, with a negative curvature along its mode. DFT relaxations from its two sides gave the structures before and after it. Those could stop at 0.05 eV/Å, so either may be a shelf and no true minimum.", "top_above_the_reactants_eV": {"rev-vdW-DF2": -0.15, "r²SCAN+rVV10": -0.18, "optB88-vdW": -0.11, "RPBE": 0.01, "range": "0.19 eV, 169% of their mean size (0.07 eV without RPBE)"}, "reaction_energy_eV": {"rev-vdW-DF2": -0.13, "r²SCAN+rVV10": -0.12, "optB88-vdW": -0.11, "RPBE": -0.1, "range": "0.03 eV, 26% of their mean size (0.02 eV without RPBE)", "signs": "agree"}, "rates": {"about": "By transition-state theory, at kT/h over the highest in free energy of the top and the two sides, with no tunnelling, diffusion or count of equivalent paths. Where two fragments meet, a constant is per site, and is to be multiplied by both coverages. The adsorbate's atoms vibrate harmonically on a rigid slab, with imaginary modes and those under 50 cm⁻¹ raised to that, which understates the entropy of what is loosely bound.", "°C": [200, 300, 400], "forward": {"rev-vdW-DF2_zero_point_change_to_the_top_eV": -0.04, "rev-vdW-DF2_prefactor_over_the_top_at_300_°C_per_s": "1.1e+12", "log10_rate_constant_per_s": {"rev-vdW-DF2": [13.0, 13.1, 13.1], "r²SCAN+rVV10": [13.0, 13.1, 13.1], "optB88-vdW": [13.0, 13.1, 13.1], "RPBE": [12.4, 12.3, 12.3], "range": [0.6, 0.8, 0.8], "range_without_RPBE": [0.0, 0.0, 0.0]}}, "backward": {"rev-vdW-DF2_zero_point_change_to_the_top_eV": -0.02, "rev-vdW-DF2_prefactor_over_the_top_at_300_°C_per_s": "1.6e+12", "log10_rate_constant_per_s": {"rev-vdW-DF2": [11.5, 11.9, 12.1], "r²SCAN+rVV10": [11.6, 12.0, 12.2], "optB88-vdW": [11.8, 12.1, 12.3], "RPBE": [11.3, 11.5, 11.6], "range": [0.5, 0.6, 0.7], "range_without_RPBE": [0.3, 0.2, 0.2]}}}, "in_rev-vdW-DF2": {"apart": {"AlH(CH3)2Cl*": "Al to 1 Sc; Cl to 1 Sc; H to 1 Al and 1 Sc", "ScCl2*": "Sc to 3 Al and 2 Sc; Cl to 1 Sc (×2)", "Al(CH3)2Cl*": "Al to 2 Al and 1 Sc; Cl to 1 Sc", "ScHCl2*": "Sc to 3 Al and 2 Sc; Cl to 1 Sc (×2); H to 1 Al and 1 Sc"}, "along_the_path": {"before": {"eV_against_the_top_on_the_structures_mesh": -0.29, "parting_Al1–H11_Å": 1.77, "forming_H11–Sc12_Å": 3.78, "bonded": "Al to 1 Sc; H to 1 Al and 1 Sc; Sc to 3 Al and 2 Sc; Cl to 1 Sc (×2)"}, "top": {"eV_against_the_top_on_the_structures_mesh": 0.0, "parting_Al1–H11_Å": 2.11, "forming_H11–Sc12_Å": 2.26, "bonded": "Al to 1 Al and 1 Sc; C to 1 Sc; H to 1 Al and 1 Sc; Sc to 3 Al and 1 Sc; Cl to 1 Sc (×2)"}, "after": {"eV_against_the_top_on_the_structures_mesh": -0.31, "parting_Al1–H11_Å": 3.28, "forming_H11–Sc12_Å": 2.22, "bonded": "Al to 1 Al and 1 Sc; C to 1 Sc; H to 1 Al and 1 Sc; Sc to 3 Al; Cl to 1 Sc (×2)"}}, "at_the_top": {"bonds_to_the_slab_Å": {"Al1–Al(s)": [2.89], "Al1–Sc(s)": [2.94], "C2–Sc(s)": [2.78], "H11–Al(s)": [1.83], "H11–Sc(s)": [2.14], "Sc12–Al(s)": [2.84, 2.94, 3.02], "Sc12–Sc(s)": [3.7], "Cl13–Sc(s)": [2.66], "Cl14–Sc(s)": [2.58]}, "own_bonds_Å": {"Al1–C2": 2.0, "Al1–C6": 1.97, "Al1–Cl10": 2.42, "Cl10–Sc12": 2.47, "H11–Sc12": 2.26, "Sc12–Cl13": 2.47, "Sc12–Cl14": 2.48}, "bader_charge_e": -0.95, "bader_charges_e": {"Al1": 1.93, "C2": -0.77, "C6": -0.71, "Cl10": -0.75, "Sc12": 1.62, "Cl13": -0.73, "Cl14": -0.71}, "work_function_eV": {"clean": 4.43, "with_it": 4.57}, "d_band_centre_of_the_bonded_atoms_when_clean_eV": 1.95, "largest_move_of_a_slab_atom_Å": 0.37, "wavenumbers_cm-1": "85i 45 55 66 69 80 98 109 125 135 142 148 156 170 181 185 211 234 255 265 281 320 524 578 613 644 668 688 857 1077 1164 1212 1345 1388 1396 1400 2804 2923 2942 3001 3002 3008", "structure_Å": "Al1 0.00 0.00 2.51; C2 -1.76 -0.93 2.70; H3 -2.63 -0.88 2.00; H4 -2.16 -0.49 3.63; H5 -1.58 -2.00 2.88; C6 1.58 -0.59 3.52; H7 2.40 0.14 3.44; H8 1.32 -0.70 4.59; H9 1.95 -1.56 3.15; Cl10 -0.57 1.92 3.88; H11 -0.81 1.44 1.20; Sc12 -1.49 3.39 2.12; Cl13 -3.60 4.55 2.62; Cl14 0.33 5.05 2.44; Sc(s) -1.57 -0.18 0.03; Al(s) 1.32 -0.28 -0.05; Al(s) -0.10 2.33 -0.24; Sc(s) 1.21 4.81 0.03; Al(s) -1.63 4.72 -0.38; Al(s) -3.13 2.24 -0.14; Sc(s) -4.43 4.77 0.10"}}, "notes": ["Al(CH3)2Cl* is taken as it lands from the gas, with no full bond from its Al to the slab. A form with one may be much lower, and may be the one in which it lands on another face.", "In rev-vdW-DF2, r²SCAN+rVV10, optB88-vdW the top lies below the reactants or the products, so the barrier is only the rise to the higher of those."], "notes_on_the_results": {"doubts": ["The minimum just before the top, with the reactants side by side, lies 0.44 eV below them apart, so the barrier from there is that much higher."]}, "run_times": ["a search for a fragment's poses with the learned potential PET-MAD (75 atoms): 581 s on 16 vCPUs (AMD EPYC).", "a search for a step's saddles with the learned potential PET-MAD (78 atoms): 1,456 s on 16 vCPUs (AMD EPYC).", "rev-vdW-DF2 search for a saddle and its ends in our DFT code, with the learned potential PET-MAD choosing the steps, 2 runs (78 atoms): 483 to 1,314 s each on 16 vCPUs (AMD EPYC).", "rev-vdW-DF2 relaxation of a slab in our DFT code (64 atoms): 17 s on 16 vCPUs (AMD EPYC).", "rev-vdW-DF2 single point on a slab in our DFT code, with a search for lower electronic states, 3 runs (64 to 78 atoms): 14 to 235 s each on 16 vCPUs (AMD EPYC, Intel Xeon).", "r²SCAN+rVV10 single point on a slab in our DFT code, with a search for lower electronic states, 2 runs (64 to 78 atoms): 59 to 178 s each on 16 vCPUs (AMD EPYC, Intel Xeon).", "optB88-vdW single point on a slab in our DFT code, with a search for lower electronic states, 2 runs (64 to 78 atoms): 23 to 48 s each on 16 vCPUs (AMD EPYC).", "RPBE single point on a slab in our DFT code, with a search for lower electronic states, 2 runs (64 to 78 atoms): 12 to 30 s each on 16 vCPUs (AMD EPYC).", "searches for saddles and their ends with a learned potential, and not DFT (78 atoms): 27 s on one shared H100.", "rev-vdW-DF2 force constants of an adsorbate by finite differences in our DFT code, 3 runs (78 atoms): 321 to 589 s each on 16 vCPUs (AMD EPYC)."]}